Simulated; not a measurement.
{"material": "amorphous Si₇₀P₃₀ oxide", "family": "silicate glasses and oxynitrides", "design": {"base": "Si", "second": "P", "second_percent": 30, "third": null, "third_percent": 0, "fourth": null, "fourth_percent": 0, "nitrogen": 0}, "nominal_atomic_percent": {"O": 68.25, "P": 9.52, "Si": 22.22}, "method": "One cell of this glass, which learned potentials quenched from the melt and DFT then relaxed. One cell's values scatter about the glass's. Springs kept the hot anions from pairing. So fast a quench leaves more disorder than a real glass has, and the composition may really crystallise or unmix. VASP then calculated the cells in r²SCAN+rVV10 at one k-point, without spin. A cell counts as relaxed if no force is over 0.15 eV/Å. A learned potential proposes how the ions follow a strain or a field, and directions in which it slides are pinned. That can leave one cell's modulus a fifth too high. The moduli are Voigt's averages, an upper bound. Neighbours are counted within 1.32 times the cation's usual distance to its three nearest anions, and their means are over the cations. The mean bond length averages each kind of bond's median. The formation energy is from the elements' crystals and molecules, whose runs had their own cutoff and k-meshes, with no correction. The electrons' responses are plain r²SCAN's. The spectrum is of independent electrons on a finer mesh, with the empty bands raised by HSE06's shift. Tauc's line is fitted where α is 30,000 to 200,000 per cm, and no gap is given where it ends well below the cells' lowest transitions. The index is at 633 nm, from ε∞ in a finite field, with that spectrum's dispersion.", "check_against_measurements": {"summary": "Against measurements on dense films and bulk glasses of oxides and oxynitrides, this method's mean error, and its root-mean-square error in a change, were: density 1% low and 5% (45 cases); Young's modulus 18% low and 21% (29 cases); index 1% high and 3% (34 cases); dielectric constant κ 3% low and 37% (76 cases); Tauc gap 13% low and 23% (31 cases, and 1 with no value). Over amorphous materials of all sorts, they were 1% high and 2% for 50 bond lengths, and 1% high and 13% for 53 coordination numbers. No formation energy or thermal conductivity was compared.", "properties": {"density": {"bar": "met", "least_change_taken_as_resolved": "12%"}, "Young's modulus": {"bar": "missed, with an error in a change of 21% (23% among films), against a bar of 11% and 64% for predicting no change", "least_change_taken_as_resolved": "26%"}, "refractive index": {"bar": "missed, with an error in a change of 4.1% among films, against a bar of 3.5% and 19% for predicting no change", "least_change_taken_as_resolved": "7%"}, "dielectric constant κ": {"bar": "missed, with an error in a change of 37% (45% among films), against a bar of 15% and 90% for predicting no change", "least_change_taken_as_resolved": "57%"}, "Tauc gap": {"bar": "missed, with an error in a change of 23%, against a bar of 9% and 39% for predicting no change", "least_change_taken_as_resolved": "26%"}, "mean bond length": {"bar": "missed, with an error in a change of 2.7% among films, against a bar of 2% and 22% for predicting no change", "least_change_taken_as_resolved": "4%"}, "mean coordination number": {"bar": "missed, with an error in a change of 13% (15% among films), against a bar of 10% and 69% for predicting no change", "least_change_taken_as_resolved": "17%"}}}, "atoms_in_the_cell": {"O": 71, "P": 10, "Si": 23}, "density_g_per_cm3": 2.437, "youngs_modulus_gpa": 65.319, "mean_coordination": 4.091, "mean_bond_length_angstrom": 1.602, "formation_energy_ev_per_atom": -2.718, "static_dielectric_constant": 4.362, "refractive_index": 1.506, "tauc_gap_ev": 7.654, "bulk_modulus_gpa": 42.883, "shear_modulus_gpa": 26.209, "electronic_dielectric_constant": 2.245, "hse06_gap_between_levels_at_gamma_ev": 6.362, "failures": [], "structure_from_the_learned_potential": {"cubic_cell_side_angstrom": 11.261, "positions_angstrom": {"O": [[7.31, 10.083, 5.946], [9.267, 9.823, 4.162], [5.586, 7.158, 3.108], [6.744, 10.054, 3.424], [0.628, 10.097, 4.38], [8.191, 10.607, 9.54], [1.147, 5.337, 0.565], [11.064, 3.81, 2.202], [1.199, 7.858, 6.754], [10.846, 8.904, 2.135], [2.287, 9.846, 6.177], [4.524, 7.567, 7.769], [10.42, 0.134, 2.465], [0.53, 1.616, 6.703], [2.458, 3.84, 9.43], [1.182, 2.776, 0.209], [7.142, 5.491, 3.982], [3.09, 0.897, 6.536], [1.884, 1.256, 9.407], [6.874, 1.418, 10.119], [11.05, 7.88, 4.788], [0.691, 5.623, 5.56], [8.887, 7.363, 9.035], [6.952, 3.343, 4.887], [7.881, 7.069, 2.156], [1.678, 5.689, 7.838], [8.44, 4.815, 6.237], [0.032, 2.933, 9.02], [4.74, 10.301, 6.543], [7.189, 3.253, 7.922], [5.307, 10.954, 1.59], [9.967, 0.712, 8.491], [6.695, 1.434, 3.034], [10.55, 6.371, 7.387], [9.25, 2.143, 1.384], [9.618, 5.642, 4.166], [4.429, 1.701, 9.305], [8.0, 11.094, 1.386], [0.969, 10.338, 0.524], [8.454, 4.491, 1.728], [1.992, 8.475, 1.912], [5.682, 10.437, 9.792], [3.203, 10.594, 8.452], [10.553, 9.681, 9.385], [9.903, 6.372, 0.79], [9.143, 3.241, 3.873], [10.94, 5.922, 9.737], [5.34, 5.661, 1.025], [2.38, 7.976, 4.407], [4.878, 2.039, 0.576], [4.228, 5.059, 7.814], [9.072, 4.813, 8.623], [2.424, 3.638, 2.365], [3.393, 0.003, 11.11], [4.659, 8.153, 0.968], [6.327, 5.954, 8.868], [2.037, 2.156, 4.505], [9.946, 0.354, 10.969], [2.469, 3.401, 6.795], [5.822, 3.895, 10.376], [4.408, 6.209, 10.049], [6.719, 0.42, 7.849], [4.536, 2.754, 3.873], [3.167, 1.103, 2.322], [7.442, 5.939, 11.042], [3.421, 6.397, 2.441], [9.569, 2.884, 7.103], [0.566, 7.877, 0.028], [0.854, 6.284, 3.07], [7.524, 7.867, 4.521], [5.848, 1.061, 5.451]], "P": [[4.727, 6.901, 1.695], [8.41, 3.894, 7.486], [3.291, 10.665, 6.917], [7.059, 6.889, 3.438], [4.871, 6.372, 8.529], [6.783, 0.035, 9.37], [9.744, 6.237, 8.769], [0.787, 9.015, 1.079], [0.756, 6.416, 6.879], [9.767, 10.874, 9.601]], "Si": [[3.322, 0.524, 9.605], [10.7, 2.0, 7.843], [5.911, 5.518, 10.558], [1.216, 8.777, 5.254], [7.754, 9.5, 4.521], [6.689, 11.235, 2.328], [4.145, 0.678, 1.097], [9.436, 0.57, 1.249], [6.174, 11.119, 6.435], [3.067, 2.428, 3.258], [10.64, 10.038, 3.338], [8.256, 4.406, 4.635], [1.171, 3.912, 1.373], [8.39, 5.933, 1.044], [0.029, 6.357, 0.011], [2.16, 7.263, 2.982], [1.978, 2.033, 6.103], [5.508, 2.349, 10.374], [11.028, 6.334, 4.305], [2.768, 4.446, 7.976], [1.387, 2.708, 9.884], [9.509, 3.414, 2.318], [6.023, 2.206, 4.306]]}}, "structure_relaxed_by_dft": {"cubic_cell_side_angstrom": 11.254, "positions_angstrom": {"O": [[7.302, 10.071, 5.948], [9.27, 9.797, 4.169], [5.585, 7.157, 3.094], [6.753, 10.041, 3.418], [0.635, 10.087, 4.382], [8.206, 10.624, 9.524], [1.169, 5.354, 0.573], [11.064, 3.814, 2.185], [1.21, 7.833, 6.745], [10.846, 8.892, 2.134], [2.286, 9.83, 6.187], [4.541, 7.614, 7.797], [10.408, 0.129, 2.466], [0.52, 1.648, 6.688], [2.487, 3.834, 9.415], [1.193, 2.788, 0.198], [7.13, 5.487, 3.974], [3.068, 0.892, 6.533], [1.866, 1.256, 9.391], [6.867, 1.412, 10.115], [11.05, 7.871, 4.786], [0.641, 5.603, 5.582], [8.888, 7.354, 9.103], [6.963, 3.339, 4.865], [7.876, 7.058, 2.156], [1.643, 5.663, 7.842], [8.442, 4.82, 6.228], [0.04, 2.964, 9.004], [4.728, 10.308, 6.53], [7.155, 3.287, 7.907], [5.294, 10.933, 1.592], [9.982, 0.729, 8.498], [6.691, 1.425, 3.024], [10.535, 6.415, 7.422], [9.258, 2.14, 1.366], [9.598, 5.642, 4.153], [4.419, 1.682, 9.295], [7.991, 11.087, 1.365], [0.981, 10.336, 0.54], [8.447, 4.48, 1.736], [1.984, 8.444, 1.897], [5.71, 10.403, 9.814], [3.196, 10.584, 8.442], [10.561, 9.684, 9.351], [9.907, 6.357, 0.808], [9.165, 3.235, 3.874], [10.923, 5.888, 9.75], [5.342, 5.669, 1.022], [2.397, 7.97, 4.4], [4.859, 2.022, 0.573], [4.214, 5.115, 7.786], [9.058, 4.822, 8.606], [2.438, 3.638, 2.358], [3.376, 11.243, 11.1], [4.637, 8.149, 0.968], [6.319, 5.968, 8.859], [2.027, 2.161, 4.493], [9.954, 0.338, 10.958], [2.49, 3.407, 6.779], [5.805, 3.888, 10.37], [4.401, 6.208, 10.042], [6.698, 0.41, 7.859], [4.534, 2.742, 3.872], [3.155, 1.088, 2.326], [7.441, 5.92, 11.038], [3.427, 6.384, 2.436], [9.531, 2.881, 7.114], [0.545, 7.887, 0.017], [0.86, 6.264, 3.083], [7.513, 7.856, 4.515], [5.862, 1.065, 5.451]], "P": [[4.722, 6.9, 1.692], [8.387, 3.906, 7.476], [3.284, 10.661, 6.911], [7.05, 6.881, 3.434], [4.867, 6.401, 8.531], [6.786, 0.024, 9.374], [9.732, 6.234, 8.794], [0.789, 9.01, 1.076], [0.734, 6.407, 6.889], [9.777, 10.872, 9.588]], "Si": [[3.298, 0.515, 9.598], [10.689, 2.021, 7.838], [5.908, 5.513, 10.546], [1.229, 8.766, 5.253], [7.755, 9.489, 4.524], [6.685, 11.219, 2.317], [4.129, 0.658, 1.099], [9.434, 0.563, 1.24], [6.171, 11.115, 6.435], [3.066, 2.422, 3.251], [10.637, 10.028, 3.34], [8.263, 4.41, 4.621], [1.186, 3.919, 1.368], [8.39, 5.921, 1.046], [0.035, 6.358, 0.019], [2.164, 7.247, 2.979], [1.975, 2.044, 6.091], [5.495, 2.34, 10.367], [11.013, 6.324, 4.305], [2.776, 4.454, 7.961], [1.395, 2.72, 9.868], [9.514, 3.402, 2.312], [6.025, 2.204, 4.297]]}}, "run_times": ["melt and quench on the learned potential PET-MAD-S 1.6 (with VASP's single points, to correct its pressure), 6 runs (101 to 104 atoms): 3,618 to 8,738 s each on 4 vCPUs (AMD EPYC, Intel Xeon).", "r²SCAN+rVV10 relaxation in VASP, 6 runs (101 to 104 atoms): 290 to 965 s each on 16 vCPUs (AMD EPYC, Intel Xeon).", "r²SCAN response to a field in VASP, 4 runs (101 to 104 atoms): 1,064 to 1,726 s each on 16 vCPUs (AMD EPYC, Intel Xeon).", "r²SCAN response to a field in VASP (again, by damped steps, as the Born charges had missed their sum rule), 2 runs (101 to 104 atoms): 2,290 to 2,429 s each on 16 vCPUs (AMD EPYC).", "r²SCAN+rVV10 force constants in VASP, 4 runs (101 to 104 atoms): 451 to 688 s each on 16 vCPUs (AMD EPYC).", "r²SCAN+rVV10 elastic constants in VASP, 5 runs (101 to 104 atoms): 725 to 1,408 s each on 16 vCPUs (AMD EPYC, Intel Xeon).", "HSE06 levels in VASP, 4 runs (101 to 104 atoms): 146 to 244 s each on 16 vCPUs (AMD EPYC, Intel Xeon).", "r²SCAN optical spectrum in VASP, 4 runs (101 to 104 atoms): 413 to 1,390 s each on 16 vCPUs (AMD EPYC).", "r²SCAN+rVV10 elastic constants in VASP, with no result: 1,233 s on 16 vCPUs (AMD EPYC)."]}